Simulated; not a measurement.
{"formula": "MgH4C4O6", "space_group": "C2/c", "property": "electric field gradients and quadrupole couplings", "method": {"name": "r²SCAN", "program": "dft", "known_error": "In our tests on 74 crystals, 83 quadrupole couplings of various elements lay typically 10% from the measured ones, and within 25% four times in five, though small ones can be far off."}, "notes": ["The gradients are for atoms at rest. Vzz is the tensor's principal value of largest size. A coupling is the size of eQVzz/h, for the isotope's tabulated quadrupole moment Q (Stone, IAEA, INDC(NDS)-0833, 2021). A site's number counts its element's sites in the structure's order.", "Our tests had no ²H. Where water or a CH₃, NH₃ or NH₄ group turns, a measured coupling is an average, and can be far smaller.", "The remaining notes are on the crystal's structure and ground state.", "The gap in r²SCAN is typically 20 to 30% too narrow, by our tests."], "caution": "Some of these results are doubtful; see the notes after them.", "structure": {"cell": {"a": 6.774, "b": 9.36, "c": 9.437, "beta": 108.1}, "sites": [["Mg", "4e", 0, 0.1434, 0.25], ["H", "8f", 0.0956, 0.1609, 0.5556], ["H", "8f", 0.0722, 0.3534, 0.9248], ["C", "8f", 0.1538, 0.283, 0.0166], ["C", "8f", 0.2271, 0.3695, 0.1608], ["O", "8f", 0.0215, 0.1733, 0.0372], ["O", "8f", 0.2123, 0.0061, 0.8457], ["O", "8f", 0.2242, 0.3047, 0.2782]], "relaxed_in": "r²SCAN", "starting_structure": "a measured one from the Crystallography Open Database"}, "values": {"sites": {"Mg": {"Vzz_1e21_V_per_m2": -0.34, "asymmetry": 0.36, "Vzz_axis": "along b", "isotope": "25Mg", "quadrupole_coupling_size_MHz": 1.61, "highest_NQR_line_MHz": 0.472}, "H1": {"Vzz_1e21_V_per_m2": 2.99, "asymmetry": 0.17, "isotope": "2H", "quadrupole_coupling_size_MHz": 0.206, "highest_NQR_line_MHz": 0.164}, "H2": {"Vzz_1e21_V_per_m2": 2.62, "asymmetry": 0.05, "isotope": "2H", "quadrupole_coupling_size_MHz": 0.181, "highest_NQR_line_MHz": 0.138}, "C1": {"Vzz_1e21_V_per_m2": 3.43, "asymmetry": 0.36}, "C2": {"Vzz_1e21_V_per_m2": 3.96, "asymmetry": 0.4}, "O1": {"Vzz_1e21_V_per_m2": -16.3, "asymmetry": 0.93, "isotope": "17O", "quadrupole_coupling_size_MHz": 10.1, "highest_NQR_line_MHz": 2.7}, "O2": {"Vzz_1e21_V_per_m2": -13.9, "asymmetry": 0.48, "isotope": "17O", "quadrupole_coupling_size_MHz": 8.6, "highest_NQR_line_MHz": 2.48}, "O3": {"Vzz_1e21_V_per_m2": -11.6, "asymmetry": 0.75, "isotope": "17O", "quadrupole_coupling_size_MHz": 7.16, "highest_NQR_line_MHz": 1.97}}}, "ground_state": {"method": "r²SCAN", "program": "dft", "energy_above_hull_meV_per_atom": 137, "magnetic_order": "none"}, "notes_on_the_results": {"notes": ["Where the asymmetry is near 1, Vzz's sign and axis say little."]}, "run_times": {"this_property": ["r²SCAN single point with electric field gradients (30 atoms, 147 k-points): 8 s on 16 vCPUs (AMD EPYC)."]}}